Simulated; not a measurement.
{"formula": "KHgAsO4", "space_group": "I-4", "property": "effective masses", "method": {"name": "r²SCAN without spin–orbit coupling or phonons, as the bare bands' conductivity masses, averaged over each edge's carriers at 300 K", "program": "The DFT code and BoltzTraP2 26.3.1", "known_error": "We have no test on bands as narrow as its holes', whose masses depend strongly on the functional, and whose real carriers often hop as small polarons, while in our tests the electrons' masses of 12 semiconductors were 8% off HSE06's."}, "notes": ["A carrier's mass is the harmonic mean over directions.", "The distance to the next band is the least at one k-point, among the states within 0.1 eV of the edge.", "Spin–orbit coupling on its heavy atoms can change the masses markedly.", "Coordinates of k are in the reciprocal axes of the conventional cell.", "The remaining notes are on the crystal's structure and ground state.", "The gap in r²SCAN is typically 20 to 30% too narrow, by our tests."], "caution": "The crystal's structure or ground state is in some doubt; see the notes after the results.", "values": {"electron_mass_mₑ": 0.56, "electron_masses_by_direction_mₑ": {"in the ab plane": 0.57, "along c": 0.54}, "electron_density_of_states_mass_mₑ": 0.55, "effective_density_of_conduction_states_at_300_K_per_cm3": 1e+19, "conduction_bottom_at": "Γ", "distance_to_the_next_conduction_band_eV": "over 5", "hole_mass_mₑ": 11, "hole_masses_by_direction_mₑ": {"in the ab plane": 10, "along c": 14}, "hole_density_of_states_mass_mₑ": 22, "effective_density_of_valence_states_at_300_K_per_cm3": 2.6e+21, "valence_top_at": "near k = (0.21, 0.75, 0.06)", "distance_to_the_next_valence_band_eV": 0.18}, "structure": {"cell": {"a": 5.939, "c": 7.732}, "sites": [["K", "2a", 0, 0, 0], ["Hg", "2b", 0, 0, 0.5], ["As", "2c", 0, 0.5, 0.25], ["O", "8g", 0.1408, 0.305, 0.3681]], "relaxed_in": "r²SCAN", "starting_structure": "a calculated one from the Alexandria database"}, "ground_state": {"method": "r²SCAN", "program": "dft", "energy_above_hull_meV_per_atom": 40, "magnetic_order": "none"}, "notes_on_the_results": {"notes": ["Electrons, whose edge lies at Γ: 0.57 mₑ in the ab plane and 0.54 along c, with a harmonic mean of 0.56. Their density-of-states mass, with all bands and valleys, is 0.55 mₑ. At the edge's own wavevector, the next band lies 5.44 eV higher. Among the states within 0.1 eV of the edge, that vertical distance falls to about 5.20 eV.", "The remaining notes are on the crystal's structure and ground state.", "The crystal lies 40 meV per atom above another structure of this formula, one built by analogy with a form of AgHgAsO₄, in space group Fdd2."]}, "run_times": {"this_property": ["r²SCAN single point with band energies, 3 runs (7 atoms, 4×4×4 k-mesh): from 3 s (bands at 1 k-point) to 17 s (bands at 76 k-points) on 4 vCPUs, summing to 26 s.", "r²SCAN single point with band energies, 3 runs (7 atoms, 4×4×4 k-mesh): from 6 s (bands at 298 k-points) to 8 s (bands at 320 k-points) on 16 vCPUs (AMD EPYC), summing to 20 s.", "BoltzTraP2, band interpolation and Boltzmann transport (7 atoms, 4 bands, 394 irreducible k-points): 6 s on 4 vCPUs (AMD EPYC).", "Together these used 7.5 vCPU-minutes."]}}